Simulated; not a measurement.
{"formula": "C3H8CaNO7P", "space_group": "P2_1", "property": "dielectric response", "method": {"name": "r²SCAN perturbation theory for the field, and r²SCAN+rVV10 finite displacements for the vibrations, at 0 K", "program": "dft"}, "notes": ["Harmonic stretches of bonds to H lie several per cent above the real ones.", "Any group that turns in the real crystal, and would add to the static permittivity, is held here in one orientation.", "The indices and the reflectance, at normal incidence, hold well below the gap and above the vibrations, and the polarisability is by Clausius and Mossotti's relation. A single permittivity is a mean over directions, and the single index and the reflectance follow from the mean electronic permittivity. The principal indices are listed lowest first, and the birefringence is their spread.", "Tensors have x along a and y in the plane of a and b, and a Born tensor is that of the atom at its site's listed position, with a row for each direction of the field. An element's sites are numbered in the structure's order.", "The listed frequencies are harmonic, at Γ and transverse, with each degenerate set given once. Stability away from Γ wasn't calculated.", "The static permittivity is for a cell that keeps its shape, so it leaves out any part from a piezoelectric strain.", "The remaining notes are on the crystal's structure and ground state.", "The gap in r²SCAN+rVV10 is typically 20 to 30% too narrow, by our tests."], "values": {"static_permittivity": 5.47, "electronic_permittivity": 2.56, "ionic_permittivity": 2.91, "refractive_index": 1.6, "principal_refractive_indices": [1.56, 1.603, 1.633], "birefringence": 0.073, "reflectance_below_the_gap": 0.053, "electronic_polarisability_Å3_per_formula_unit": 15.4, "static_permittivity_tensor": [[5.09, 0, -0.35], [0, 6.36, 0], [-0.35, 0, 4.95]], "electronic_permittivity_tensor": [[2.49, 0, -0.1], [0, 2.57, 0], [-0.1, 0, 2.61]], "born_charges_e": [{"site": "Ca", "mean": 2.58, "tensor": [[2.57, 0.1, 0.15], [0.2, 2.59, -0.16], [-0.04, -0.13, 2.59]]}, {"site": "C1", "mean": 1.73, "tensor": [[0.8, -0.43, -0.78], [-0.57, 2.54, -0.54], [-0.47, -0.63, 1.87]]}, {"site": "C2", "mean": 0.09, "tensor": [[-0.19, 0.02, 0.31], [0.1, 0.13, -0.4], [0.51, -0.41, 0.32]]}, {"site": "C3", "mean": 0.63, "tensor": [[0.97, 0.26, -0.4], [0.34, 0.4, -0.41], [-0.48, -0.22, 0.53]]}, {"site": "P", "mean": 3.3, "tensor": [[3.32, 0.25, -0.02], [0.12, 3.14, 0.11], [-0.1, -0.2, 3.44]]}, {"site": "O1", "mean": -1.43, "tensor": [[-0.91, 0.5, 0.27], [0.67, -2.38, -0.28], [0.1, 0.13, -0.99]]}, {"site": "O2", "mean": -1.52, "tensor": [[-0.74, -0.05, 0.38], [-0.1, -1.82, 0.74], [0.39, 0.37, -1.99]]}, {"site": "O3", "mean": -1.7, "tensor": [[-1.42, -0.27, -0.52], [-0.23, -1.58, -0.35], [-0.44, -0.25, -2.09]]}, {"site": "O4", "mean": -1.7, "tensor": [[-1.79, -0.02, 0.54], [-0.08, -1.15, 0.18], [0.65, 0.16, -2.17]]}, {"site": "O5", "mean": -1.13, "tensor": [[-1.05, 0.07, 0.13], [0, -0.92, -0.01], [0.01, -0.07, -1.41]]}, {"site": "O6", "mean": -1.68, "tensor": [[-2.02, -0.3, -0.21], [-0.34, -1.35, -0.03], [-0.21, -0.02, -1.65]]}, {"site": "O7", "mean": -1.43, "tensor": [[-1.35, -0.4, 0.45], [-0.36, -1.8, 0.43], [0.35, 0.52, -1.14]]}, {"site": "N", "mean": -0.73, "tensor": [[-0.49, 0.01, 0.13], [-0.03, -0.69, 0], [0.2, -0.08, -0.99]]}, {"site": "H1", "mean": 0.41, "tensor": [[0.58, -0.15, -0.04], [-0.1, 0.35, 0.03], [-0.02, 0.01, 0.3]]}, {"site": "H2", "mean": 0.65, "tensor": [[0.37, -0.15, -0.28], [-0.11, 0.35, 0.26], [-0.41, 0.56, 1.25]]}, {"site": "H3", "mean": 0.12, "tensor": [[0.2, -0.04, -0.05], [-0.02, 0.13, 0.04], [-0.06, 0.08, 0.03]]}, {"site": "H4", "mean": 0.53, "tensor": [[0.27, 0.19, -0.05], [0.16, 1.08, -0.05], [-0.04, -0.04, 0.23]]}, {"site": "H5", "mean": 0.61, "tensor": [[0.42, 0.08, -0.31], [0.04, 0.42, -0.23], [-0.19, -0.21, 0.98]]}, {"site": "H6", "mean": 0.04, "tensor": [[0.03, -0.01, 0.06], [-0.01, 0.01, 0.04], [0.04, 0.07, 0.07]]}, {"site": "H7", "mean": 0.06, "tensor": [[0.04, -0.04, 0.04], [-0.06, 0.08, 0.05], [-0.02, -0.02, 0.07]]}, {"site": "H8", "mean": 0.55, "tensor": [[0.4, 0.04, 0.18], [0.07, 0.48, 0.2], [0.23, 0.24, 0.76]]}], "infrared_active_frequencies_cm-1": [45, 63, 88, 92, 100, 109, 116, 119, 124, 125, 131, 142, 148, 155, 157, 158, 176, 177, 184, 201, 202, 207, 212, 215, 224, 226, 234, 276, 283, 285, 288, 291, 295, 323, 323, 356, 358, 383, 386, 406, 407, 445, 460, 462, 474, 510, 516, 532, 532, 562, 564, 579, 585, 607, 612, 701, 710, 712, 722, 745, 747, 770, 774, 788, 801, 882, 883, 972, 973, 986, 991, 993, 1009, 1051, 1052, 1083, 1087, 1108, 1109, 1123, 1129, 1169, 1177, 1200, 1201, 1275, 1276, 1337, 1337, 1396, 1397, 1412, 1412, 1465, 1465, 1489, 1490, 1553, 1553, 1622, 1629, 1648, 1652, 1667, 1673, 1680, 1704, 2865, 2867, 3020, 3020, 3080, 3080, 3101, 3102, 3141, 3158, 3357, 3358, 3366, 3368, 3507, 3509], "permittivity_that_each_adds": [0.07, 0.03, 0.02, 0.06, 0.04, 0.19, 0.01, 0.03, 0.02, 0.01, 0.0, 0.12, 0.16, 0.13, 0.01, 0.04, 0.04, 0.02, 0.01, 0.01, 0.01, 0.06, 0.23, 0.13, 0.03, 0.0, 0.08, 0.01, 0.01, 0.23, 0.03, 0.0, 0.13, 0.02, 0.09, 0.07, 0.02, 0.01, 0.01, 0.02, 0.0, 0.0, 0.0, 0.06, 0.01, 0.03, 0.01, 0.04, 0.0, 0.0, 0.0, 0.0, 0.03, 0.01, 0.03, 0.06, 0.0, 0.01, 0.0, 0.0, 0.02, 0.03, 0.0, 0.0, 0.01, 0.0, 0.0, 0.0, 0.01, 0.02, 0.01, 0.01, 0.02, 0.0, 0.02, 0.06, 0.0, 0.0, 0.0, 0.0, 0.05, 0.0, 0.01, 0.0, 0.0, 0.0, 0.0, 0.0, 0.0, 0.01, 0.0, 0.0, 0.0, 0.0, 0.01, 0.0, 0.0, 0.0, 0.0, 0.01, 0.0, 0.01, 0.01, 0.01, 0.0, 0.01, 0.0, 0.0, 0.02, 0.0, 0.0, 0.0, 0.0, 0.0, 0.0, 0.01, 0.0, 0.0, 0.01, 0.0, 0.0, 0.0, 0.01], "other_optical_frequencies_cm-1": [], "highest_polar_longitudinal_frequency_cm-1": 3522}, "structure": {"cell": {"a": 5.49, "b": 12.517, "c": 5.684, "beta": 104.91}, "sites": [["Ca", "2a", 0.0508, -0.0031, 0.0412], ["C", "2a", 0.1359, 0.2407, 0.8341], ["C", "2a", 0.2191, 0.207, 0.6104], ["C", "2a", 0.4935, 0.7141, 0.3301], ["P", "2a", 0.367, 0.5508, 0.5766], ["O", "2a", 0.0513, 0.3326, 0.8406], ["O", "2a", 0.1659, 0.1728, 0.0028], ["O", "2a", 0.1805, 0.5026, 0.3567], ["O", "2a", 0.2754, 0.5518, 0.8062], ["O", "2a", 0.3617, 0.9298, 0.8511], ["O", "2a", 0.3738, 0.0002, 0.3904], ["O", "2a", 0.3921, 0.6784, 0.5245], ["N", "2a", 0.0943, 0.2749, 0.3998], ["H", "2a", 0.0973, 0.7713, 0.6231], ["H", "2a", 0.1309, 0.2431, 0.2411], ["H", "2a", 0.1591, 0.125, 0.5643], ["H", "2a", 0.1466, 0.3548, 0.4194], ["H", "2a", 0.3622, 0.9512, 0.6845], ["H", "2a", 0.434, 0.7972, 0.2963], ["H", "2a", 0.417, 0.6678, 0.1638], ["H", "2a", 0.5106, 0.9636, 0.9568]], "relaxed_in": "r²SCAN+rVV10", "starting_structure": "a measured one from the Crystallography Open Database"}, "ground_state": {"method": "r²SCAN+rVV10", "program": "dft", "energy_above_hull_meV_per_atom": 98, "magnetic_order": "none"}, "notes_on_the_results": {"notes": ["Of the 2.91 that the ions add to the mean permittivity, 0.23 comes from the vibration at 285 cm⁻¹ (kinetic energy 43% O and 38% Ca). The lowest vibration that adds 0.1 or more is at 109 cm⁻¹ (58% O, 17% C and 11% N), and adds 0.19. The polar vibrations' mean frequency, weighted by what each adds and taken over inverse squares, is 181 cm⁻¹. That leaves out those under 63 cm⁻¹, which together add only 0.07.", "The lowest optical vibration's kinetic energy is 52% O, 21% Ca and 16% P, and the highest one's 94% H."], "on_the_method": {"known_error": "In our tests against measurements, in r²SCAN, electronic permittivities of main-group and closed-shell compounds were typically 4% too high (65 crystals), and static ones under 20 were 4% off (85, mostly measured at room temperature), but no tested crystal was molecular or hydrogen-bonded."}}, "run_times": {"this_property": ["r²SCAN+rVV10 finite-difference Γ-point phonons with their ground state (42 atoms, 24 k-points): 5.4 min on 16 vCPUs (AMD EPYC).", "r²SCAN DFPT permittivity and Born charges with their ground state (42 atoms, 24 k-points, further k-points of its own for the field's response): 12 s on 16 vCPUs (AMD EPYC).", "Together these used 89 vCPU-minutes."]}}